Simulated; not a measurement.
{"formula": "InTaF6", "space_group": "Fm-3m", "property": "electronic permittivity and Born charges", "method": {"name": "HSE06 perturbation theory, with the ions held, on the structure from r²SCAN", "program": "dft", "known_error": "In our tests of HSE06 on 19 crystals without moments, the electronic permittivity was typically 2% from the measured one, and at worst 35% too low."}, "notes": ["The indices and the reflectance, at normal incidence, hold well below the gap and above the vibrations, and the polarisability is by Clausius and Mossotti's relation.", "Tensors have x along a and y in the plane of a and b, and a Born tensor is that of the atom at its site's listed position, with a row for each direction of the field.", "The structure's stability wasn't tested in HSE06.", "The values leave out spin–orbit coupling.", "The remaining notes are on the crystal's structure and ground state.", "The gap of a halide in r²SCAN is typically 25 to 35% too narrow, by our tests.", "With spin–orbit coupling a gap in r²SCAN is usually too narrow, so it needn't be nearer the real one than the gap without."], "structure": {"cell": {"a": 9.369}, "sites": [["In", "4a", 0, 0, 0], ["Ta", "4b", 0.5, 0.5, 0.5], ["F", "24e", 0.2964, 0, 0]], "relaxed_in": "r²SCAN", "starting_structure": "a calculated one, made by putting other elements into a structure from the Materials Project or the Crystallography Open Database and relaxing it with the learned potential PET-OMat"}, "values": {"electronic_permittivity": 1.97, "refractive_index": 1.4, "principal_refractive_indices": [1.405, 1.405, 1.405], "birefringence": 0.0, "reflectance_below_the_gap": 0.028, "electronic_polarisability_Å3_per_formula_unit": 12.0, "electronic_permittivity_tensor": [[1.97, 0, 0], [0, 1.97, 0], [0, 0, 1.97]], "born_charges_e": [{"site": "In", "mean": 1.73}, {"site": "Ta", "mean": 5.44}, {"site": "F", "mean": -1.2, "tensor": [[-2.59, 0, 0], [0, -0.5, 0], [0, 0, -0.5]]}]}, "ground_state": {"method": "r²SCAN", "program": "dft", "energy_above_hull_meV_per_atom": 27, "magnetic_order": "none"}, "notes_on_the_results": {"notes": ["The remaining notes are on the crystal's structure and ground state.", "The crystal lies 27 meV per atom above another structure of this formula, one built by analogy with a form of InTaCl₆, in space group P1."]}, "run_times": {"this_property": ["HSE06 single point (8 atoms, 16 k-points): 11 s on 16 vCPUs (Intel Xeon).", "HSE06 DFPT permittivity and Born charges with their ground state (8 atoms, 16 k-points, 32-point k-mesh for the field's response in a reduced basis, 256-point k-mesh for the sum of the electric susceptibility, 2×2×2 k-mesh for the exact exchange in that response): 5.3 min on 16 vCPUs (Intel Xeon).", "Together these used 87 vCPU-minutes."]}}